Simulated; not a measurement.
{"formula": "MnNi2Au", "space_group": "P4/mmm", "property": "plasma frequency and Fermi velocity", "method": {"name": "r²SCAN", "program": "The DFT code and BoltzTraP2 26.3.1", "known_error": "In our tests on 28 metals, its plasma frequencies missed the measured ones by 13% in the median and were mostly too high, most of all in the magnets Fe and FeSn, at 1.7 and 2.6 times the measured."}, "notes": ["BoltzTraP2 interpolated the bands from 343 irreducible k-points. The sums over the Fermi surface are at 300 K, without spin–orbit coupling. The plasma frequency is Drude's, unscreened. All electrons are taken to have one mean free path λ, which isn't calculated. Correlations that make electrons heavier are left out.", "These are the figures of the magnetic order that is given, and can change much with that order.", "The remaining notes are on the crystal's structure and ground state.", "r²SCAN can give a metal moments that are too large, or that the real one lacks, and can choose the wrong order."], "structure": {"cell": {"a": 3.79, "c": 3.633}, "sites": [["Mn", "1a", 0, 0, 0], ["Ni", "2e", 0, 0.5, 0.5], ["Au", "1c", 0.5, 0.5, 0]], "relaxed_in": "r²SCAN", "starting_structure": "a calculated one from the Alexandria database"}, "values": {"plasma_frequency_eV": 5.92, "rms_fermi_velocity_1e5_m_per_s": 4.87, "resistivity_times_mean_free_path_1e-16_ohm_m2": 9.93, "lowest_plasma_frequency_eV": 5.91, "highest_plasma_frequency_eV": 5.93, "resistivity_times_mean_free_path_along_best_axis_1e-16_ohm_m2": 9.72, "resistivity_times_mean_free_path_along_worst_axis_1e-16_ohm_m2": 10.0, "spin_polarisation_of_current_percent": 64}, "ground_state": {"method": "r²SCAN", "program": "dft", "energy_above_hull_meV_per_atom": 43, "magnetic_order": "ferromagnetic"}, "notes_on_the_results": {"notes": ["The plasma frequency is 5.91 eV in the ab plane and 5.93 along c, with a root mean square of 5.92.", "The resistivity times λ is 10.0 × 10⁻¹⁶ Ω m² in the ab plane and 9.72 along c, with a harmonic mean of 9.93.", "The mean plasma frequency is 5.37 eV for the majority spin and 2.50 eV for the minority spin, which add in squares. In these sums the two spins have 0.15 and 0.59 states per eV and atom, with root-mean-square velocities of 9.78 and 2.30 × 10⁵ m/s. With one relaxation time, the current's spin polarisation is 64%, in favour of the majority spin."]}, "run_times": {"this_property": ["r²SCAN single point with band energies (4 atoms, 3,888 k-points, bands at 140 k-points, spin-polarised): 30 s on 4 vCPUs (AMD EPYC).", "r²SCAN single point with band energies, 2 runs (4 atoms, 3,888 k-points, spin-polarised): 14 s (bands at 343 k-points) and 16 s (bands at 320 k-points) on 16 vCPUs (AMD EPYC).", "BoltzTraP2, band interpolation and Boltzmann transport, 2 runs (4 atoms, 11 bands): 17 s (343 irreducible k-points) and 21 s (140 irreducible k-points) on 4 vCPUs (AMD EPYC).", "Together these used 13 vCPU-minutes."]}}